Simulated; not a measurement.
{"formula": "C", "crystal": "diamond", "space_group": "Fd-3m", "property": "how much a point defect lowers the lattice thermal conductivity", "of": {"defect": "La on C's site", "site": "8a (0.125, 0.125, 0.125)", "charge": 1, "unpaired_electrons": 0, "guest's_distance_from_that_site_in_r²SCAN_Å": 0.33, "masses_amu": {"La": 138.9, "C": 12.0}, "1e20_per_cm3_as_percent_of_the_atoms": 0.056}, "series": ["Defects on C's site in diamond, at a charge of +1, as scatterers of heat", "La on C's site in diamond, at each charge, as a scatterer of heat", "La on C's site in different crystals, at a charge of +1, as a scatterer of heat"], "method": {"programs": "VASP 6.6.1 for the forces, phono3py 4.13 for three-phonon scattering and the Boltzmann equation, FourPhonon 1.3 for four-phonon scattering, and our own scripts for the sum over the three lowest branches, isotope scattering (by Tamura's formula), relaxations, force constants and T-matrix", "steps": ["The defect's spin and starting structure were taken from a separate search of ours in VASP, among several structures. By that search's energies in r²SCAN, set against HSE06's band edges, this is its stable charge for Fermi levels from 0.19 to 2.25 eV above the valence-band top, in a gap of 5.3 eV.", "It was relaxed in r²SCAN in supercells of 64 and 216 sites, and from r²SCAN's structure in HSE06 and in PBEsol in 64, each at that method's own lattice constants, in a uniform background charge. Since one k-point can distort a defect in the small supercell, r²SCAN relaxed it there with 4 symmetric ones, and the force that one alone then leaves was taken out of the other two methods' relaxations. Its distances and stretching constants are given for the large supercell in r²SCAN, and for the small one in the other two.", "In each of those, force constants were calculated for the guest and its first neighbours, and for any far-moved or spin-bearing atoms and their neighbours, by moves of ±0.02 Å, with symmetry used for equivalent atoms. HSE06 and PBEsol take the change from the small supercell to the large one from r²SCAN. Further out, to about 7 Å, the change in the force constants comes from the defect's strain and the pure crystal's third-order constants.", "Each phonon's rate of scattering is the T-matrix's, which holds to all orders for one defect in an endless crystal (after Mingo and others, 2010). It's averaged over the defect's orientations, multiplied by the concentration, and added to the phonon's other rates. A rate that is given for a frequency is a weighted mean over the phonons within about 12% of it, each scaled to it as the fourth power (or within about 20% and as the square, for the pure crystal's). So near a sharp resonance it can be far from the rate at that very frequency. Mass and bonds interfere, so their separate parts don't add up to the whole. A resonance here is a frequency at which one scattering channel's phase shift rises through an odd multiple of π/2, where that channel scatters as strongly as it can. It may be sharp or very broad, and is counted only if the shift goes on by at least 0.1π before it falls back. The shifts are found with the crystal's spectrum smoothed over about 0.2% of its highest frequency, so a resonance that needs a sharper feature of that spectrum, such as a flat band's edge, isn't counted. In 200 tests on coarser grids of frequencies and wavevectors, 96% gave the same result within 3%. In the others the lowest resonance moved by up to 60%, or was found on only one grid.", "The pure crystal was relaxed in each method, at 0 K and with no thermal expansion. HSE06's was relaxed in r²SCAN with the hybrid's change in the forces and stress added, as found in a supercell of 64 atoms.", "Its harmonic force constants come from moving each atom by ±0.02 Å, in r²SCAN in a supercell of 216 atoms. HSE06's and PBEsol's are those, plus the method's own difference from r²SCAN in 64 atoms. Each supercell has one k-point, away from Γ, and a cutoff of 420 eV.", "Its third- and fourth-order constants were fitted to the forces in small, randomly shaken supercells, in r²SCAN and in PBEsol. HSE06 has no fit of its own. It takes r²SCAN's, with the third order multiplied by 1.06, the ratio of the two methods' cubic forces in one shaken supercell.", "The conductivity is the lattice's alone, with three-phonon, four-phonon and natural isotope scattering, and is a mean over directions unless one is named. Relaxation times were summed over a mesh of 29,791 wavevectors, except in the three lowest branches, which our own script summed over 6,000 distinct ones that crowd towards Γ. There the three- and four-phonon rates are interpolated, with the three-phonon ones near Γ calculated on meshes two and four times as fine. For longer waves than were calculated, both are taken to fall as the square of the frequency. What the full solution of the Boltzmann equation adds to the relaxation times' result was taken from a mesh of 9,261 wavevectors, and the tunnelling between branches was added."], "known_error": "This method missed our pass mark against measurements at 300 K. For 11 impurities that give few free carriers, r²SCAN's added thermal resistivity is typically off by a factor of 1.6, either way, where the mark was 1.5. The worst three are off by 2.5 to 3, and the conductivity itself typically by 22%. Of 21 pairs of their samples that differ clearly, 15 are in the right order. A twelfth impurity gave no result. It's much worse for dopants that give free carriers. For five in Si, 3C-SiC and GaN, the measured added resistivity is typically four times r²SCAN's, and can be far more, probably because the carriers' own scattering is left out. So these values aren't those of a crystal with that many free carriers. The change in the force constants is cut off beyond the nearest atoms, in every method alike. Against r²SCAN's own forces for a frozen sound wave, on ten dopants, that put the bonds' part of the scattering off by about 10% in the middle of the acoustic band, and by a typical factor of 1.5 (2.7 at worst) at the lowest frequencies tested, either way. Against published calculations of 12 defects, r²SCAN's added resistivity is within 40% for nine. For three shallow dopants it's about two to four times smaller than theirs, which we haven't explained."}, "results": {"r²SCAN": {"mean_conductivity_at_300_K_without_free_carriers_W_per_m_K": {"pure": 2250, "1e17 per cm³": 2220, "1e18 per cm³": 2000, "1e19 per cm³": 1220, "1e20 per cm³": 359, "1e21 per cm³": 86.6}, "defects_per_cm3_that_lower_it_by": {"a tenth": 8.8e+17, "half": 1.2e+19}, "with_1e20_defects_per_cm3": {"fall_at_300_K_percent": 84, "added_thermal_resistivity_at_300_K_m_K_per_kW": 2.3, "conductivity_at_300_K_with_part_of_the_scattering_W_per_m_K": {"the change of mass alone": 502, "the change of the bonds alone": 700}, "other_conductivities_W_per_m_K": {"at 200 K": {"pure": 4770, "with_defects": 473}, "at 400 K": {"pure": 1540, "with_defects": 338}, "at 600 K": {"pure": 964, "with_defects": 313}, "with boundaries that limit free paths to 20 nm, at 300 K": {"pure": 77.9, "with_defects": 57.0}, "with boundaries that limit free paths to 100 nm, at 300 K": {"pure": 314, "with_defects": 137}, "with boundaries that limit free paths to 1000 nm, at 300 K": {"pure": 1220, "with_defects": 226}}, "below_which_half_of_the_heat_is_carried_by_relaxation_times_at_300_K": {"frequency_THz": {"pure": 14}, "free_path_nm": {"pure": 500}}, "mean_scattering_rates_of_phonons_at_300_K_per_ns": {"4 THz": {"by_the_defects": 21, "by_their_mass_alone": 10, "by_their_bonds_alone": 0.33, "in_the_pure_crystal": 4.3}, "6 THz": {"by_the_defects": 410, "by_their_mass_alone": 290, "by_their_bonds_alone": 1.7, "in_the_pure_crystal": 8.7}, "8 THz": {"by_the_defects": 330, "by_their_mass_alone": 610, "by_their_bonds_alone": 6.0, "in_the_pure_crystal": 13}, "12 THz": {"by_the_defects": 76, "by_their_mass_alone": 91, "by_their_bonds_alone": 49, "in_the_pure_crystal": 19}, "16 THz": {"by_the_defects": 140, "by_their_mass_alone": 57, "by_their_bonds_alone": 220, "in_the_pure_crystal": 21}, "24 THz": {"by_the_defects": 180, "by_their_mass_alone": 76, "by_their_bonds_alone": 160, "in_the_pure_crystal": 40}}}, "lowest_resonance": {"frequency_THz": 5.3}, "the_guest's_neighbours": [{"to": "1 C", "distance_Å": 1.9, "stretching_constant_eV_per_Å2": 27.5}, {"to": "3 C", "distance_Å": 2.04, "stretching_constant_eV_per_Å2": 22.4}], "C's_neighbours_in_the_pure_crystal": [{"to": "4 C", "distance_Å": 1.54, "stretching_constant_eV_per_Å2": 13.8}], "principal_stiffnesses_against_moving_that_atom_alone_eV_per_Å2": {"La": [32.8, 32.8, 79.4], "C in the pure crystal": [46.2, 46.2, 46.2]}}, "HSE06": {"mean_conductivity_at_300_K_without_free_carriers_W_per_m_K": {"pure": 2510, "1e17 per cm³": 2470, "1e18 per cm³": 2220, "1e19 per cm³": 1340, "1e20 per cm³": 391, "1e21 per cm³": 93.7}, "defects_per_cm3_that_lower_it_by": {"a tenth": 8e+17, "half": 1.2e+19}, "with_1e20_defects_per_cm3": {"fall_at_300_K_percent": 84, "added_thermal_resistivity_at_300_K_m_K_per_kW": 2.2, "conductivity_at_300_K_with_part_of_the_scattering_W_per_m_K": {"the change of mass alone": 532, "the change of the bonds alone": 821}, "other_conductivities_W_per_m_K": {"at 200 K": {"pure": 5440, "with_defects": 514}, "at 400 K": {"pure": 1700, "with_defects": 369}, "at 600 K": {"pure": 1060, "with_defects": 345}, "with boundaries that limit free paths to 20 nm, at 300 K": {"pure": 79.3, "with_defects": 58.9}, "with boundaries that limit free paths to 100 nm, at 300 K": {"pure": 323, "with_defects": 144}, "with boundaries that limit free paths to 1000 nm, at 300 K": {"pure": 1300, "with_defects": 240}}, "below_which_half_of_the_heat_is_carried_by_relaxation_times_at_300_K": {"frequency_THz": {"pure": 14}, "free_path_nm": {"pure": 580}}, "mean_scattering_rates_of_phonons_at_300_K_per_ns": {"4 THz": {"by_the_defects": 19, "by_their_mass_alone": 9.3, "by_their_bonds_alone": 0.28, "in_the_pure_crystal": 3.3}, "6 THz": {"by_the_defects": 470, "by_their_mass_alone": 240, "by_their_bonds_alone": 1.5, "in_the_pure_crystal": 6.9}, "8 THz": {"by_the_defects": 360, "by_their_mass_alone": 710, "by_their_bonds_alone": 5.1, "in_the_pure_crystal": 11}, "12 THz": {"by_the_defects": 76, "by_their_mass_alone": 96, "by_their_bonds_alone": 40, "in_the_pure_crystal": 17}, "16 THz": {"by_the_defects": 140, "by_their_mass_alone": 59, "by_their_bonds_alone": 210, "in_the_pure_crystal": 19}, "24 THz": {"by_the_defects": 170, "by_their_mass_alone": 75, "by_their_bonds_alone": 150, "in_the_pure_crystal": 38}}}, "lowest_resonance": {"frequency_THz": 5.4}, "the_guest's_neighbours": [{"to": "1 C", "distance_Å": 1.87, "stretching_constant_eV_per_Å2": 27.8}, {"to": "3 C", "distance_Å": 2.02, "stretching_constant_eV_per_Å2": 23.3}], "C's_neighbours_in_the_pure_crystal": [{"to": "4 C", "distance_Å": 1.53, "stretching_constant_eV_per_Å2": 15.6}], "principal_stiffnesses_against_moving_that_atom_alone_eV_per_Å2": {"La": [33.3, 33.3, 84.6], "C in the pure crystal": [48.9, 48.9, 48.9]}}, "PBEsol": {"mean_conductivity_at_300_K_without_free_carriers_W_per_m_K": {"pure": 2220, "1e17 per cm³": 2190, "1e18 per cm³": 1980, "1e19 per cm³": 1230, "1e20 per cm³": 364, "1e21 per cm³": 86.3}, "defects_per_cm3_that_lower_it_by": {"a tenth": 8.8e+17, "half": 1.3e+19}, "with_1e20_defects_per_cm3": {"fall_at_300_K_percent": 84, "added_thermal_resistivity_at_300_K_m_K_per_kW": 2.3, "conductivity_at_300_K_with_part_of_the_scattering_W_per_m_K": {"the change of mass alone": 502, "the change of the bonds alone": 693}, "other_conductivities_W_per_m_K": {"at 200 K": {"pure": 4770, "with_defects": 477}, "at 400 K": {"pure": 1510, "with_defects": 343}, "at 600 K": {"pure": 934, "with_defects": 316}, "with boundaries that limit free paths to 20 nm, at 300 K": {"pure": 79.5, "with_defects": 58.6}, "with boundaries that limit free paths to 100 nm, at 300 K": {"pure": 319, "with_defects": 141}, "with boundaries that limit free paths to 1000 nm, at 300 K": {"pure": 1210, "with_defects": 234}}, "below_which_half_of_the_heat_is_carried_by_relaxation_times_at_300_K": {"frequency_THz": {"pure": 14}, "free_path_nm": {"pure": 490}}, "mean_scattering_rates_of_phonons_at_300_K_per_ns": {"4 THz": {"by_the_defects": 28, "by_their_mass_alone": 11, "by_their_bonds_alone": 0.39, "in_the_pure_crystal": 4.1}, "6 THz": {"by_the_defects": 250, "by_their_mass_alone": 360, "by_their_bonds_alone": 2.1, "in_the_pure_crystal": 8.2}, "8 THz": {"by_the_defects": 230, "by_their_mass_alone": 510, "by_their_bonds_alone": 7.3, "in_the_pure_crystal": 13}, "12 THz": {"by_the_defects": 72, "by_their_mass_alone": 85, "by_their_bonds_alone": 72, "in_the_pure_crystal": 19}, "16 THz": {"by_the_defects": 150, "by_their_mass_alone": 57, "by_their_bonds_alone": 210, "in_the_pure_crystal": 22}, "24 THz": {"by_the_defects": 170, "by_their_mass_alone": 80, "by_their_bonds_alone": 150, "in_the_pure_crystal": 42}}}, "lowest_resonance": {"frequency_THz": 5.1}, "the_guest's_neighbours": [{"to": "1 C", "distance_Å": 1.9, "stretching_constant_eV_per_Å2": 23.9}, {"to": "3 C", "distance_Å": 2.04, "stretching_constant_eV_per_Å2": 21.8}], "C's_neighbours_in_the_pure_crystal": [{"to": "4 C", "distance_Å": 1.54, "stretching_constant_eV_per_Å2": 14.2}], "principal_stiffnesses_against_moving_that_atom_alone_eV_per_Å2": {"La": [31.1, 31.1, 73.7], "C in the pure crystal": [45.1, 45.1, 45.1]}}}, "agreement": "At 300 K, 1e20 of these defects per cm³ lower the mean conductivity by 84% in r²SCAN, 84% in HSE06 and 84% in PBEsol. So the methods agree closely on the added resistivity, whose largest value is 1.08 times the smallest. Beside that of the C that it replaces, the guest's mean stiffness is 4% higher in r²SCAN, 3% higher in HSE06 and the same in PBEsol. In every method the change of mass alone scatters more than that of the bonds. The lowest resonance is at 5.3 THz in r²SCAN, 5.4 THz in HSE06 and 5.1 THz in PBEsol.", "structure": {"host": {"cell_in_Å": {"r²SCAN": {"a": 3.561}, "HSE06": {"a": 3.543}, "PBEsol": {"a": 3.555}}, "sites_in_r²SCAN": [["C", "8a", 0.125, 0.125, 0.125]], "origin_choice": 2, "starting_structure": "a measured one from the Crystallography Open Database"}, "the_guest's_place_in_r²SCAN_as_fractions_of_the_cell": [0.072, 0.178, 0.178], "nearby_atoms_in_r²SCAN_in_Å_from_the_guest_with_x_along_a_and_y_in_the_plane_of_a_and_b": [["La", 0.0, 0.0, 0.0], ["C", -1.1, 1.1, 1.1], ["C", 1.33, -1.33, 0.8], ["C", 1.33, 0.8, -1.33], ["C", -0.8, -1.33, -1.33], ["C", 0.11, 1.71, 1.71], ["C", -1.71, -0.11, 1.71], ["C", -1.71, 1.71, -0.11], ["C", -1.6, -2.01, -0.23], ["C", 2.01, 1.6, -0.23], ["C", 0.23, 1.6, -2.01], ["C", -1.6, -0.23, -2.01], ["C", 0.23, -2.01, 1.6], ["C", 2.01, -0.23, 1.6]]}, "notes": {"on all the methods": ["These values are for this defect alone, spread at random, with no clusters or precipitates. The higher concentrations may be far more than the crystal can dissolve.", "A charged defect comes with free carriers or with other defects that balance its charge, and their own scattering is left out, as is any heat that carriers conduct. For a shallow dopant, the free carriers can scatter more than the dopant does.", "Spin–orbit coupling is left out.", "In r²SCAN, the added resistivity at 1e20 per cm³ changes by 1.3% without the finest mesh of wavevectors, by relaxation times.", "In the small supercell, one k-point leaves a force of up to 0.26 eV/Å in r²SCAN on the structure that was relaxed with several. So the defect feels its periodic images strongly there, and the other methods' differences from r²SCAN are less sure.", "The pure crystal's own force constants and scattering rates were calculated once beforehand, in 65 core-hours, which the runs below leave out.", "VASP prints its BRMIX warning once in a charged cell's first, rough run, since that starts from neutral atoms' density. That one is harmless."]}, "run_times": ["r²SCAN relaxation in VASP (64 atoms): 289 s on 32 vCPUs (AMD EPYC).", "r²SCAN relaxation in VASP, 2 runs (64 to 216 atoms): 42 to 522 s each on 16 vCPUs (AMD EPYC).", "r²SCAN force constants in VASP, 4 runs (64 to 216 atoms): 829 to 1,998 s each on 16 vCPUs (AMD EPYC, Intel Xeon).", "the change in the force constants, and the supercell's stability, 4 runs: 1 to 4 s each on 4 vCPUs (AMD EPYC, Intel Xeon).", "the T-matrix, and the Boltzmann equation in phono3py, 3 runs: 292 to 415 s each on 16 vCPUs (AMD EPYC, Intel Xeon).", "the scattering's phase shifts, for any resonances, 3 runs: 78 to 113 s each on 16 vCPUs (AMD EPYC, Intel Xeon).", "HSE06 relaxation in VASP (64 atoms): 209 s on 16 vCPUs (AMD EPYC).", "HSE06 force constants in VASP (64 atoms): 2,601 s on 16 vCPUs (AMD EPYC).", "PBEsol relaxation in VASP (64 atoms): 51 s on 16 vCPUs (AMD EPYC).", "PBEsol force constants in VASP (64 atoms): 241 s on 16 vCPUs (AMD EPYC)."]}